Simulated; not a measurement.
{"formula": "NdTe2", "space_group": "P4/nmm", "property": "the band gap in LAK, TASK, mTASK or HLE17, semilocal stand-ins for a hybrid", "method": {"name": "a meta-GGA made for gaps, starting from the crystal as relaxed in r²SCAN+rVV10", "program": "VASP 6.6.1", "settings": {"functional": "HLE17"}, "run_in": "HLE17", "in_general": "Each meta-GGA is self-consistent on the ground state's structure and magnetic order, without spin–orbit coupling. In our tests against measured gaps, mean errors for s–p semiconductors and wide-gap insulators were: TASK +0.1 and −0.5 eV, mTASK +0.4 and +0.5, LAK −0.2 and −2.4, HLE17 −0.3 and −1.7, and r²SCAN −0.6 and −2.5. All were low for oxides with empty d shells, and TASK averaged −0.7 in oxides and fluorides. VASP gives the levels, and our own scripts find the band edges. Any check in GPAW calls Libxc through a wrapper of our own for LAK and HLE17, and makes some of its PAW files afresh.", "caveats": ["HLE17's authors scaled its exchange and correlation empirically, partly to match semiconductors' measured band gaps, and this crystal may have been among those used.", "Our PAW files hold the 4f electrons of Nd in the core, as those of a trivalent ion, so its 4f moments and levels are left out unless a method treats that shell by name."]}, "values": {"band_gap_in_HLE17_in_eV": 0, "excess_of_the_least_direct_gap_over_the_band_gap_in_HLE17_in_eV": null}, "structure": {"origin_choice": 2, "cell": {"a": 4.498, "c": 9.087}, "sites": [["Nd", "2c", 0.25, 0.25, 0.2711], ["Te", "2a", 0.75, 0.25, 0], ["Te", "2c", 0.25, 0.25, 0.6305]], "relaxed_in": "r²SCAN+rVV10", "starting_structure": "a calculated one from the Materials Project"}, "notes_on_the_results": {"notes": ["Band gap in HLE17, by VASP, on the structure that r²SCAN+rVV10 gave: none, so it is a metal.", "Band gap in r²SCAN+rVV10 itself, by our DFT code in the ground state: none, so it is a metal."]}, "run_times": {"this_calculation": ["VASP, HLE17 ground state and band-edge search (6 atoms, 128 k-points): 1.8 min on 16 vCPUs (Intel Xeon)."]}}